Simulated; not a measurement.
{"formula": "Ag4Cu3F10", "space_group": "Immm", "property": "Bader charges", "method": {"name": "r²SCAN+U (U = 3 eV on Cu), with Bader's analysis of the density", "program": "our DFT code", "known_error": "In our tests on over 100 crystals, our DFT code's and VASP's mean charges of an element differed by 0.01 e in the median, and by about 0.3 e at most, in perchlorates, where our DFT code's match a calculation with all the electrons."}, "notes": ["A Bader charge is not an oxidation state: in a salt it's usually smaller, and in an alloy it also counts how the atoms share the space.", "Our own script averages the atoms' charges, and gives any maximum of the density on a bond between two like atoms of a non-metal or metalloid to those atoms.", "The remaining notes are on the crystal's structure and ground state.", "In our tests on five chlorides and bromides, the gap in r²SCAN with a U was up to 1.5 eV too narrow. We have tested no fluoride, whose gap may be several eV too narrow.", "r²SCAN+U can choose the wrong magnetic order, or give one to a crystal that really has none.", "Where Cu is beyond divalent, the gap and the moments can be false: r²SCAN with a U gave both to LaCuO₃, whose films are paramagnetic metals (Wang et al., arXiv:2504.07369, 2025).", "With a U, an order of the d orbitals can distort a crystal far more than it really does."], "caution": "The crystal's structure or ground state is in some doubt; see the notes after the results.", "values": {"mean_charges_e": {"Ag": 0.81, "Cu": 1.45, "F": -0.76}, "mean_basin_volumes_Å3": {"Ag": 19.0, "Cu": 8.1, "F": 12.0}}, "structure": {"cell": {"a": 3.899, "b": 4.3, "c": 26.35}, "sites": [["Ag", "4i", 0, 0, 0.3009], ["Ag", "4i", 0, 0, 0.4313], ["Cu", "2a", 0, 0, 0], ["Cu", "4i", 0, 0, 0.1438], ["F", "2b", 0, 0.5, 0.5], ["F", "2d", 0.5, 0, 0.5], ["F", "4i", 0, 0, 0.0715], ["F", "4i", 0, 0, 0.215], ["F", "4j", 0.5, 0, 0.1419], ["F", "4j", 0.5, 0, 0.3629]], "relaxed_in": "r²SCAN+U (U = 3 eV on Cu)", "starting_structure": "a calculated one from the Alexandria database"}, "ground_state": {"method": "r²SCAN+U", "program": "our DFT code", "energy_above_hull_meV_per_atom": 51, "magnetic_order": "antiferromagnetic", "kind_of_order_is_decided_in_this_method": false}, "notes_on_the_results": {"notes": ["The remaining notes are on the crystal's structure and ground state.", "The crystal's relaxation began in space group I4/mmm with 17 atoms in the primitive cell, and didn't keep that symmetry.", "The pattern of the opposed spins is in doubt, since the order that was lowest in rougher runs seems to lack a change of structure by which the ground state gained.", "Against the structure on which the magnetic orders were first compared, the lowest one's relaxation strains the crystal by up to 5.1% and shifts atoms by up to 0.06 Å.", "The magnetic order is in doubt, since the runs that ranked the orders may have filled the orbitals differently."]}, "run_times": {"this_property": ["Our DFT code, r²SCAN+U single point with Bader charges (34 atoms, 196 k-points, spin-polarised): 91 s on 16 vCPUs (AMD EPYC)."]}}